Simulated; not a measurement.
{"material": "LuNiGa2", "space_group": "Cmcm (63)", "method": "Plane-wave PAW DFT in our DFT code, on a perfect, fully ordered crystal, which may really be disordered, or stable only at another pressure or temperature. The main method, r²SCAN, relaxed it at 0 K within its space group, and searched its primitive cell for a lower electronic or magnetic state. Its Fermi surface is in r²SCAN, PBEsol, LAK (the meta-GGA of Lebeda, Aschebrock and Kümmel), HSE06 and r²SCAN with spin–orbit coupling, all from that structure and any moments, with no further search. Spin–orbit coupling is left out unless it's named. The interpolated bands were cut into sheets at a row of energies, for a thermal mean at 295 K, and Chambers's formula was summed over the electrons' semiclassical orbits on them, without magnetic breakdown. Except in any section on phonons, the scattering isn't calculated. Every state is assumed to have either the same mean free path λ or the same relaxation time, whose size then cancels from the weak-field Hall coefficient. In r²SCAN with spin–orbit coupling the sheets are the program's coarser ones, since the run with the usual ones failed. The Hall tensors for assumed scattering in r²SCAN with spin–orbit coupling, at 295 K, and any bands' parts of them, come instead from further runs, in which our own code summed the weak-field limit of Chambers's formula over the sheets' triangles, with no orbits. Those sheets were cut at the usual accuracy, though in r²SCAN with spin–orbit coupling without the program's optional refinement.", "definitions": "The Hall tensor R is that of E = (R B) × J, and is negative for electrons. Its mean is a third of its trace. The Hall density is 1/|eR|, from that mean, and counts the carriers only for a single round pocket. ρλ is the resistivity times an equal path, and its mean is that of the mean conductivity. The Hall mobility is the size of the mean R over the mean resistivity, so in an anisotropic metal it mixes directions. It's left out where the anisotropy is extreme, or puts it above the mobility for every choice of axes. The ballistic conductance is per area of the named plane. x lies along a, y in the plane of a and b, and z at right angles to both.", "tests": "Our tests, as shares of a Hall tensor's largest component (or of 0.5e-10 m³/C, if that is more), for assumed scattering: in the main method, finer meshes and sheets moved about 4,000 metals' tensors at 0 K by a median 0.3%, about one in 100 by over 10%, and the worst by 56%. Our own sum over the triangles stands in for the orbits where the usual sheets failed, where ρλ differs over tenfold between directions, or where the tensors at 0 and 295 K lie very far apart. In PBEsol, VASP with BoltzTraP2 repeated 131 cells of up to 8 atoms within a median 2.5% for equal paths and 5% for equal times, though a tenth were over about 20% off, and the worst 73%. The finer settings moved the mean transverse magnetoresistance at 100 T nm by a median 0.3% of itself and up to 20%, where it's over 0.001%. HSE06's k-mesh is twice as coarse as the others', and neither it nor the phonons' meshes were tested.", "lab_check": "Our Hall coefficients missed their lab check, which was fixed beforehand for equal paths. In 15 nonmagnetic compounds at room temperature, two of them silicides and none an aluminide, the main method's differed from the measured ones by a median 59%, with one sign wrong, and 5 of 14 elements' signs were wrong too. For equal times the compounds' differed by 57%, with no sign wrong. With the phonons' own scattering they differed by 39%, with no sign wrong, in the 14 that gave a value. Most of the measurements are of films or were read off figures, and three doubtful ones were left out. Other studies of three of our worst misses, which we looked for only afterwards, differ from those used by up to tenfold and lie nearer to ours, so these figures may overstate our errors up to twofold.", "series": ["Crystals in Cmcm with 4 Ga, 2 Ni and 2 X in the primitive cell: Hall coefficients"], "doubts": ["Some of these results are doubtful; see the notes after them."], "with_the_phonons'_scattering": "Its phonons weren't calculated, so its stability is unchecked too.", "Hall_coefficient_at_295_K_for_assumed_scattering_1e-10_m3_C": {"r²SCAN": {"equal_mean_free_paths": {"field along a": 2.18, "field along b": 6.71, "field along c": 2.59, "mean": 3.82}, "equal_relaxation_times": {"field along a": 1.39, "field along b": 5.08, "field along c": 3.73, "mean": 3.4}}, "PBEsol": {"equal_mean_free_paths": {"field along a": 2.29, "field along b": 6.47, "field along c": 2.58, "mean": 3.78}, "equal_relaxation_times": {"field along a": 1.25, "field along b": 4.67, "field along c": 3.77, "mean": 3.23}}, "LAK": {"equal_mean_free_paths": {"field along a": 2.04, "field along b": 6.41, "field along c": 2.63, "mean": 3.69}, "equal_relaxation_times": {"field along a": 1.25, "field along b": 4.96, "field along c": 3.71, "mean": 3.31}}, "HSE06": {"equal_mean_free_paths": {"field along a": 2.81, "field along b": 6.89, "field along c": 2.46, "mean": 4.05}, "equal_relaxation_times": {"field along a": 1.66, "field along b": 5.71, "field along c": 3.63, "mean": 3.67}}, "r²SCAN with spin–orbit coupling": {"equal_mean_free_paths": {"field along a": 1.92, "field along b": 6.78, "field along c": 2.63, "mean": 3.77}, "equal_relaxation_times": {"field along a": 1.3, "field along b": 5.05, "field along c": 3.77, "mean": 3.38}}}, "its_mean_for_equal_paths": {"sign": "All 5 methods with a value have it positive, though they share that assumption.", "range_across_methods_1e-10_m3_C": 0.36, "as_percent_of_their_mean_size": 9.4}, "from_that_mean": {"r²SCAN": {"sign": "as of holes", "Hall_density_1e22_per_cm3": 1.63, "Hall_density_per_atom": 0.265, "Hall_mobility_for_each_nm_of_path_cm2_V_s": 2.32}, "PBEsol": {"sign": "as of holes", "Hall_density_1e22_per_cm3": 1.65, "Hall_density_per_atom": 0.268, "Hall_mobility_for_each_nm_of_path_cm2_V_s": 2.28}, "LAK": {"sign": "as of holes", "Hall_density_1e22_per_cm3": 1.69, "Hall_density_per_atom": 0.274, "Hall_mobility_for_each_nm_of_path_cm2_V_s": 2.25}, "HSE06": {"sign": "as of holes", "Hall_density_1e22_per_cm3": 1.54, "Hall_density_per_atom": 0.25, "Hall_mobility_for_each_nm_of_path_cm2_V_s": 2.53}, "r²SCAN with spin–orbit coupling": {"sign": "as of holes", "Hall_density_1e22_per_cm3": 1.65, "Hall_density_per_atom": 0.268, "Hall_mobility_for_each_nm_of_path_cm2_V_s": 2.28}}, "by_band_in_r²SCAN_for_equal_paths": {"about": "The bands near the Fermi level, upwards in energy, but for those with next to no part. Two that a screw axis sticks together on a face of the zone count as one.", "bands": [{"percent_of_the_conductivity": 26.6, "part_of_the_mean_Hall_coefficient_1e-10_m3_C": 3.39}, {"percent_of_the_conductivity": 73.4, "part_of_the_mean_Hall_coefficient_1e-10_m3_C": 0.433}]}, "magnetoresistance": {"about": "The rise of the resistivity in a field, in % and to no finer than 0.001, for equal paths. It depends only on the field times the path. A mean is over fields and currents along x, y and z. These values have no lab check.", "transverse_mean": {"r²SCAN": {"100 T nm": 1.4, "1000 T nm": 27.0}, "PBEsol": {"100 T nm": 1.4, "1000 T nm": 26.0}, "LAK": {"100 T nm": 1.4, "1000 T nm": 27.0}, "HSE06": {"100 T nm": 1.5, "1000 T nm": 29.0}, "r²SCAN with spin–orbit coupling": {"100 T nm": 1.4, "1000 T nm": 29.0}}, "longitudinal_mean": {"r²SCAN": {"100 T nm": 0.35, "1000 T nm": 8.5}, "PBEsol": {"100 T nm": 0.37, "1000 T nm": 8.9}, "LAK": {"100 T nm": 0.35, "1000 T nm": 8.4}, "HSE06": {"100 T nm": 0.4, "1000 T nm": 9.2}, "r²SCAN with spin–orbit coupling": {"100 T nm": 0.32, "1000 T nm": 8.2}}, "in_r²SCAN_at_100_T_nm": {"field along x": {"current along x": 0.16, "current along y": 0.73, "current along z": 2.3}, "field along y": {"current along x": 0.61, "current along y": 0.37, "current along z": 3.9}, "field along z": {"current along x": 0.24, "current along y": 0.89, "current along z": 0.54}}}, "Fermi_surface": {"r²SCAN": {"rho_lambda_1e-16_ohm_m2": {"along a": 11.7, "along b": 19.9, "along c": 21.7, "mean": 16.5}, "mean_speed_1e5_m_s": 5.99, "ballistic_conductance_1e15_S_m2": {"(001)": 0.358, "(100)": 0.559, "(010)": 0.372, "(110)": 0.54, "(101)": 0.523, "(011)": 0.405, "(111)": 0.514}}, "PBEsol": {"rho_lambda_1e-16_ohm_m2": {"along a": 11.7, "along b": 19.6, "along c": 22.6, "mean": 16.6}, "mean_speed_1e5_m_s": 5.61, "ballistic_conductance_1e15_S_m2": {"(001)": 0.347, "(100)": 0.559, "(010)": 0.375, "(110)": 0.54, "(101)": 0.52, "(011)": 0.4, "(111)": 0.511}}, "LAK": {"rho_lambda_1e-16_ohm_m2": {"along a": 11.7, "along b": 19.8, "along c": 21.2, "mean": 16.4}, "mean_speed_1e5_m_s": 6.11, "ballistic_conductance_1e15_S_m2": {"(001)": 0.365, "(100)": 0.557, "(010)": 0.373, "(110)": 0.539, "(101)": 0.523, "(011)": 0.411, "(111)": 0.514}}, "HSE06": {"rho_lambda_1e-16_ohm_m2": {"along a": 11.8, "along b": 19.2, "along c": 19.8, "mean": 16.0}, "mean_speed_1e5_m_s": 7.05, "ballistic_conductance_1e15_S_m2": {"(001)": 0.383, "(100)": 0.559, "(010)": 0.385, "(110)": 0.542, "(101)": 0.53, "(011)": 0.429, "(111)": 0.522}}, "r²SCAN with spin–orbit coupling": {"rho_lambda_1e-16_ohm_m2": {"along a": 11.6, "along b": 19.9, "along c": 22.4, "mean": 16.6}, "mean_speed_1e5_m_s": 5.95, "ballistic_conductance_1e15_S_m2": {"(001)": 0.347, "(100)": 0.558, "(010)": 0.37, "(110)": 0.54, "(101)": 0.522, "(011)": 0.4, "(111)": 0.512}}}, "at_0_K": {"Hall_coefficient_1e-10_m3_C": {"r²SCAN": {"equal_mean_free_paths": {"field along a": 2.26, "field along b": 8.88, "field along c": 2.75, "mean": 4.63}, "equal_relaxation_times": {"field along a": 1.28, "field along b": 6.37, "field along c": 3.74, "mean": 3.8}}}, "largest_change_of_a_component_with_finer_meshes_and_sheets_in_r²SCAN": {"equal_mean_free_paths": {"1e-10_m3_C": 0.012, "percent_of_the_largest_component": 0.1}, "equal_relaxation_times": {"1e-10_m3_C": 0.015, "percent_of_the_largest_component": 0.2}}}, "copper_calculated_likewise": {"Hall_coefficient_at_295_K_1e-10_m3_C": {"with_the_phonons'_scattering": {"r²SCAN": -0.399, "PBEsol": -0.389, "RPBE": -0.477}, "equal_mean_free_paths": {"r²SCAN": -0.357, "PBEsol": -0.358, "LAK": -0.35, "HSE06": -0.375}, "equal_relaxation_times": {"r²SCAN": -0.452, "PBEsol": -0.453, "LAK": -0.444, "HSE06": -0.472}}, "transverse_magnetoresistance_at_100_T_nm_percent": {"r²SCAN": 0.027, "PBEsol": 0.027, "LAK": 0.027, "HSE06": 0.028}}, "structure_in_r²SCAN": {"conventional_cell": {"lengths_A": [4.0608, 9.7885, 6.5317], "angles_deg": [90.0, 90.0, 90.0]}, "primitive_vectors_A": [[2.0304, -4.8943, 0.0], [2.0304, 4.8943, 0.0], [0.0, 0.0, 6.5317]], "fractional_sites": [["Lu", 0.9265, 0.0735, 0.25], ["Lu", 0.0735, 0.9265, 0.75], ["Ni", 0.209, 0.791, 0.25], ["Ni", 0.791, 0.209, 0.75], ["Ga", 0.6416, 0.3584, 0.0531], ["Ga", 0.3584, 0.6416, 0.5531], ["Ga", 0.6416, 0.3584, 0.4469], ["Ga", 0.3584, 0.6416, 0.9469]]}, "notes_on_the_results": {"doubts": ["In HSE06 the program warned of a possible lower state, with a gap or unpaired spins, though true metals can get that warning too. None was searched for."]}, "run_times": ["r²SCAN relaxation of the crystal, with a search for lower electronic states, in our DFT code (8 atoms): 135 s on 32 vCPUs (AMD EPYC).", "r²SCAN Fermi sheets at 295 K, with their orbits in a magnetic field, in our DFT code (8 atoms): 230 s on 16 vCPUs (Intel Xeon).", "r²SCAN Fermi sheets at 0 K, with their orbits in a magnetic field, in our DFT code, 2 runs (8 atoms): 28 to 238 s each on 16 vCPUs (AMD EPYC, Intel Xeon).", "PBEsol Fermi sheets at 295 K, with their orbits in a magnetic field, in our DFT code (8 atoms): 138 s on 16 vCPUs (Intel Xeon).", "LAK Fermi sheets at 295 K, with their orbits in a magnetic field, in our DFT code (8 atoms): 110 s on 16 vCPUs (AMD EPYC).", "HSE06 Fermi sheets at 295 K, with their orbits in a magnetic field, in our DFT code (8 atoms): 219 s on 16 vCPUs (AMD EPYC).", "r²SCAN with spin–orbit coupling Fermi sheets at 295 K, with their orbits in a magnetic field, in our DFT code, in which at least one calculation stopped for want of memory: 494 s on 16 vCPUs (Intel Xeon).", "r²SCAN with spin–orbit coupling Fermi sheets at 295 K, with their orbits in a magnetic field, in our DFT code (8 atoms): 131 s on 16 vCPUs (Intel Xeon).", "r²SCAN with spin–orbit coupling Fermi sheets at 295 K, for the sum over their triangles, in our DFT code (8 atoms): 191 s on 16 vCPUs (AMD EPYC)."]}